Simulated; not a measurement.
{"formula": "Al2(SO4)(OH)3Cl·6H2O", "space_group": "C2/c", "property": "Seebeck coefficient against doping and temperature", "of": {"carriers": "holes"}, "method": {"name": "Boltzmann equation at a constant relaxation time, on r²SCAN's bands with spin–orbit coupling and without rVV10", "program": "The DFT code and BoltzTraP2 26.3.1", "known_error": "In our only tests with gaps over 1 eV in r²SCAN, on three oxides and TiCoSb, whose gaps reach 2.2 eV, it fell short of all 14 measured coefficients, typically by a third."}, "notes": ["BoltzTraP2 interpolated the bands from 86 k-points that symmetry leaves distinct, and misses further points near the edges by about 1 meV.", "Each mass is that of one parabolic band with as many holes and the same conductivity or Seebeck coefficient.", "The values without an axis are for grains of all orientations side by side. In so low a symmetry the axes are the conductivity's principal ones, which are found anew at each doping and temperature.", "While one sign of carrier conducts, the coefficient depends on how the relaxation time changes with energy, and not on its length. The second set of values has scattering in proportion to the density of states, which in doped crystals missed measurements by more, nearly always falling short, and sometimes had the wrong sign.", "Doping only moves the Fermi level in the static crystal's bands, which is crude at 10²¹ per cm³. Phonon drag and polarons are left out, and whether the crystal can be so doped or so heated isn't calculated.", "The remaining notes are on the crystal's structure and ground state.", "The gap in r²SCAN+rVV10 is typically 20 to 30% too narrow, by our tests."], "caution": "Some of these results are doubtful; see the notes after them.", "structure": {"cell": {"a": 11.848, "b": 15.985, "c": 7.348, "beta": 125.54}, "sites": [["Al", "8f", 0.1809, 0.1712, 0.3979], ["H", "4e", 0, 0.0706, 0.25], ["H", "8f", 0.0716, 0.2987, 0.4485], ["H", "8f", 0.109, 0.1534, 0.0022], ["H", "8f", 0.1149, 0.2505, 0.0426], ["H", "8f", 0.1485, 0.1034, 0.6905], ["H", "8f", 0.1912, 0.3709, 0.1854], ["H", "8f", 0.2045, 0.435, 0.7093], ["H", "8f", 0.2055, 0.4726, 0.5112], ["S", "4e", 0, 0.6021, 0.25], ["Cl", "4e", 0, 0.9315, 0.25], ["O", "4e", 0, 0.1316, 0.25], ["O", "8f", 0.0349, 0.3449, 0.9424], ["O", "8f", 0.1208, 0.4507, 0.8172], ["O", "8f", 0.1426, 0.28, 0.432], ["O", "8f", 0.1573, 0.1971, 0.1182], ["O", "8f", 0.218, 0.1239, 0.6693], ["O", "8f", 0.252, 0.4318, 0.6342]], "relaxed_in": "r²SCAN+rVV10", "starting_structure": "a calculated one from the Materials Project"}, "values": {"net_doping_per_cm3": [1e+18, 1e+19, 1e+20, 1e+21], "seebeck_coefficient_microvolt_per_K": {"300 K": [757, 559, 360, 159], "600 K": [815, 616, 418, 219], "900 K": [856, 657, 459, 261]}, "seebeck_coefficient_with_scattering_by_density_of_states_microvolt_per_K": {"300 K": [729, 530, 332, 135], "600 K": [794, 596, 398, 199], "900 K": [841, 643, 444, 247]}, "seebeck_coefficient_by_axis_microvolt_per_K": {"best conducting": {"300 K": [755, 556, 358, 154], "600 K": [797, 598, 400, 198], "900 K": [831, 632, 434, 234]}, "second": {"300 K": [768, 569, 372, 190], "600 K": [878, 679, 481, 288], "900 K": [911, 713, 515, 316]}, "third": {"300 K": [775, 577, 379, 188], "600 K": [885, 687, 489, 296], "900 K": [927, 729, 531, 334]}}, "conductivity_over_relaxation_time_1e18_per_ohm_m_s": {"300 K": [0.0015, 0.015, 0.14, 1.2], "600 K": [0.00071, 0.0071, 0.07, 0.64], "900 K": [0.00045, 0.0045, 0.044, 0.42]}, "conductivity_over_relaxation_time_by_axis_1e18_per_ohm_m_s": {"best conducting": {"300 K": [0.0038, 0.037, 0.37, 3.2], "600 K": [0.0017, 0.017, 0.16, 1.5], "900 K": [0.00095, 0.0095, 0.094, 0.86]}, "second": {"300 K": [0.00047, 0.0047, 0.046, 0.38], "600 K": [0.00032, 0.0032, 0.032, 0.31], "900 K": [0.00027, 0.0027, 0.027, 0.26]}, "third": {"300 K": [0.0002, 0.002, 0.019, 0.17], "600 K": [0.00014, 0.0014, 0.014, 0.13], "900 K": [0.00012, 0.0012, 0.012, 0.12]}}, "fermi_level_below_the_valence_band_top_eV": {"300 K": [-0.19, -0.13, -0.07, 0.0], "600 K": [-0.43, -0.31, -0.19, -0.06], "900 K": [-0.68, -0.5, -0.32, -0.14]}, "conductivity_mass_in_electron_masses": {"300 K": [19, 19, 19, 23], "600 K": [40, 40, 40, 44], "900 K": [63, 63, 63, 68]}, "seebeck_mass_in_electron_masses": {"300 K": [7.7, 7.7, 7.6, 6.7], "600 K": [6.0, 6.0, 6.0, 5.7], "900 K": [5.5, 5.5, 5.5, 5.3]}, "highest_power_factor_over_relaxation_time_1e10_W_per_m_K2_s": {"300 K": 3.3, "600 K": 3.1, "900 K": 2.8}, "doping_at_that_power_factor_per_cm3": {"300 K": 6e+20, "600 K": 1e+21, "900 K": 1e+21}, "seebeck_coefficient_at_that_power_factor_microvolt_per_K": {"300 K": 200, "600 K": 219, "900 K": 261}, "gap_of_these_bands_eV": 6.3}, "ground_state": {"method": "r²SCAN+rVV10", "program": "dft", "energy_above_hull_meV_per_atom": 0, "magnetic_order": "none"}, "notes_on_the_results": {"notes": ["The holes are so heavy that they may hop rather than move in bands, which the calculation assumes.", "The bands have a gap of 6.30 eV, against a gap of 6.30 eV without spin–orbit coupling. Without spin–orbit coupling the ground state has a narrower gap, of 6.19 eV, but these bands' own was kept.", "Within 0.3 eV of their top, the valence bands have maxima at Γ (one valley), at the zone-boundary point k = (0, 1, 0) (one valley, 0.03 eV lower), at Γ (one valley, 0.10 eV lower), at the zone-boundary point k = (0, 0, 0.5) (one valley, 0.11 eV lower) and further off at other points. Here k is in the reciprocal axes of the conventional cell. Valleys with a barrier of under 15 meV between them count as one.", "The highest power factor is sought among the dopings of 10¹⁷ to 10²¹ per cm³ that give the coefficient the carriers' own sign, and leave the Fermi level within 0.5 eV of the gap. At 600 and 900 K it is still rising at one of those limits."]}, "run_times": {"this_property": ["r²SCAN single point, 2 runs (64 atoms): 10 s (3×3×3 k-mesh) and 28 s (75 k-points) on 16 vCPUs (AMD EPYC).", "r²SCAN single point with band energies, 2 runs (64 atoms, 3×3×3 k-mesh): 10 s (bands at 5 k-points) and 21 s (bands at 34 k-points) on 16 vCPUs (AMD EPYC).", "r²SCAN+SOC single point with band energies, 3 runs (64 atoms, 3×3×3 k-mesh): from 39 s (bands at 26 k-points) to 2.3 min (bands at 74 k-points) on 16 vCPUs (Intel Xeon), summing to 4.0 min.", "BoltzTraP2, band interpolation and Boltzmann transport (64 atoms, 22 bands, 86 irreducible k-points): 4 s on 4 vCPUs (AMD EPYC).", "BoltzTraP2, band interpolation and search for valleys (64 atoms, 22 bands, 86 irreducible k-points): 2 s on 4 vCPUs (AMD EPYC).", "Together these used 83 vCPU-minutes."]}}